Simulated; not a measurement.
{"formula": "Ni3Mo2O8(SeO3)", "space_group": "P-1", "property": "relaxed structure and formation energy", "method": {"name": "r²SCAN+U (U = 2.4 eV on Ni and 2.7 eV on Mo)", "program": "dft", "known_error": "On oxides and halides with a U in our tests, it missed measured formation enthalpies by 0.03 eV per atom and volumes by 1% on average. Its competing phases and elements may have used any of our builds. Put on one zero, their energies agreed within 0.13 meV per atom in nine of ten, but about one magnetic run in fifty ended in another state."}, "notes": ["A learned potential took the relaxation's first steps, and DFT finished it. No distortion of lower symmetry was looked for, except any that an order of spins or orbitals brings, so the crystal may be unstable against one.", "The hull is built from a list of measured and predicted phases of these elements, in the same method. Most of those were relaxed by a learned potential and then loosely by DFT, which in a few left the potential's cell as it was.", "The energies of the metals with a U, and of O₂, F₂ and Cl₂, each have a shift that is fitted to measured formation enthalpies.", "A label such as Ni1 counts that element's sites, in the structure's order.", "The formation energy is relative to Ni's fitted energy, Mo's fitted energy, trigonal Se and O₂'s fitted energy.", "Our list of phases has no other structure of this formula, so none was compared.", "In our tests on oxides of divalent Mn or Ni, the gap in r²SCAN with a U was mostly too narrow, by up to 1.8 eV.", "r²SCAN+U can choose the wrong magnetic order, or give one to a crystal that really has none."], "caution": "Some of these results are doubtful; see the notes after them.", "structure": {"cell": {"a": 6.47, "b": 6.474, "c": 9.998, "alpha": 74.05, "beta": 86.36, "gamma": 84.83}, "sites": [["Ni", "2i", 0.037, 0.3052, 0.1268], ["Ni", "2i", 0.2281, 0.6858, 0.6135], ["Ni", "2i", 0.3317, 0.322, 0.8699], ["Mo", "2i", 0.1126, 0.711, 0.2331], ["Mo", "2i", 0.2146, 0.2842, 0.4993], ["Se", "2i", 0.4679, 0.8559, 0.8196], ["O", "2i", 0.0108, 0.3621, 0.9124], ["O", "2i", 0.066, 0.9871, 0.1908], ["O", "2i", 0.086, 0.3432, 0.3248], ["O", "2i", 0.1248, 0.6506, 0.4343], ["O", "2i", 0.203, 0.0079, 0.557], ["O", "2i", 0.2177, 0.3515, 0.6736], ["O", "2i", 0.2837, 0.6668, 0.816], ["O", "2i", 0.3317, 0.9944, 0.9163], ["O", "2i", 0.3543, 0.3084, 0.0713], ["O", "2i", 0.3736, 0.6702, 0.1951], ["O", "2i", 0.4706, 0.3191, 0.4436]], "relaxed_in": "r²SCAN+U (U = 2.4 eV on Ni and 2.7 eV on Mo)", "before_relaxation": {"source": "a measured one from the Crystallography Open Database", "space_group": "P-1", "cell": {"a": 6.463, "b": 6.465, "c": 10.026, "alpha": 73.95, "beta": 86.29, "gamma": 84.86}, "sites": [["Ni", "2i", 0.0375, 0.3057, 0.1269], ["Ni", "2i", 0.2273, 0.6851, 0.6134], ["Ni", "2i", 0.3314, 0.3201, 0.8709], ["Mo", "2i", 0.1109, 0.7092, 0.2331], ["Mo", "2i", 0.2126, 0.2861, 0.4995], ["Se", "2i", 0.4676, 0.8552, 0.8197], ["O", "2i", 0.0118, 0.3606, 0.9138], ["O", "2i", 0.0658, 0.9853, 0.1919], ["O", "2i", 0.0853, 0.3435, 0.3245], ["O", "2i", 0.1247, 0.649, 0.4355], ["O", "2i", 0.2027, 0.0104, 0.5565], ["O", "2i", 0.2187, 0.3494, 0.6759], ["O", "2i", 0.2847, 0.668, 0.8142], ["O", "2i", 0.3321, 0.9924, 0.9177], ["O", "2i", 0.3549, 0.3085, 0.0722], ["O", "2i", 0.3731, 0.6699, 0.1957], ["O", "2i", 0.4686, 0.3186, 0.4444]]}}, "values": {"formation_energy_eV_per_atom": -1.552, "energy_above_hull_meV_per_atom": 0, "band_gap_eV": 2.65, "gap_is_direct": false, "least_direct_gap_eV": 2.79, "density_g_per_cm3": 5.16, "volume_Å3_per_atom": 11.79, "magnetic_order": "ferromagnetic", "kind_of_order_is_decided_in_this_method": false, "net_moment_μB_per_formula_unit": 6.0, "dimensions_of_bonding": 3, "is_polar": false, "nearest_neighbours_Å": {"Se–O": 1.66, "Mo–O": 1.72, "Ni–O": 1.98}, "neighbours": {"Ni1 and Ni3": "6 O at 1.98 to 2.15 Å [NiO₆ octahedron, angles 79 to 102°]", "Ni2": "6 O at 2.00 to 2.10 Å [NiO₆ octahedron, angles 79 to 96°]", "Mo1 and Mo2": "6 O (4 at 1.72 to 1.95 and 2 at 2.29 to 2.32 Å) [MoO₆ octahedron, uneven bonds, angles 70 to 104°]", "Se": "3 O (1 at 1.66, 1 at 1.72 and 1 at 1.79 Å) [SeO₃ trigonal pyramid]", "O1": "1 Mo at 1.89 Å and 3 Ni (1 at 2.08, 1 at 2.09 and 1 at 2.10 Å)", "O2, O5, O10 and O11": "1 Mo at 1.72 to 1.73 Å and 1 Ni at 1.98 to 2.00 Å (Mo–O–Ni 170 to 174°)", "O3 and O6": "2 Mo (1 at 1.91 and 1 at 2.30 to 2.32 Å) and 2 Ni at 2.09 to 2.11 Å", "O4": "3 Mo (1 at 1.95, 1 at 2.29 and 1 at 2.31 Å) and 1 Ni at 2.03 Å", "O7": "1 Se at 1.79 Å and 3 Ni (1 at 2.05, 1 at 2.12 and 1 at 2.15 Å)", "O8": "1 Se at 1.66 Å and 1 Ni at 2.04 Å (Se–O–Ni 121°)", "O9": "1 Se at 1.72 Å and 2 Ni at 2.00 and 2.09 Å"}, "shortest_distances_of_other_pairs_Å": {"Ni–Ni": 3.03, "Ni–Mo": 3.12, "Mo–Mo": 3.31}, "lowest_mixture_of_other_formulas": [{"formula": "NiMoO4", "space_group": "P2/c", "share_of_atoms": 0.706, "formation_energy_eV_per_atom": -1.743, "structure_is_from": "the Materials Project"}, {"formula": "NiSeO3", "space_group": "C2/c", "share_of_atoms": 0.294, "formation_energy_eV_per_atom": -1.089, "structure_is_from": "the Materials Project"}], "energy_above_that_mixture_meV_per_atom": -1}, "measured": ["Measured at an unlisted temperature: a = 6.463 Å, b = 6.465 Å, c = 10.026 Å, α = 73.95°, β = 86.29° and γ = 84.86° (Jiang et al., Inorganic Chemistry, 2007; COD 4339267). The relaxed volume is the same. In the measured cell, the relaxed fractional coordinates put every atom within 0.03 Å of its measured place.", "Measured: volume 11.78 Å³/atom (293 K, diffraction)."], "notes_on_the_results": {"notes": ["Another state ties with parallel spins, which are shown by convention.", "Through its 6 O, Ni1 shares edges with 4 Ni and 1 Mo, and corners with 3 Mo and 2 Se. Through its 6 O, Ni2 shares edges with 2 Ni and 3 Mo, and corners with 3 Mo and 1 Se. Through its 6 O, Ni3 shares edges with 3 Ni and 1 Mo, and corners with 2 Mo and 3 Se. Through its 6 O, Mo1 shares edges with 3 Ni and 2 Mo, and corners with 4 Ni. Through its 6 O, Mo2 shares edges with 2 Ni and 3 Mo, and corners with 4 Ni. Through its 3 O, Se shares corners with 6 Ni.", "The relaxed crystal is itself among the listed phases, one from the Materials Project, and the Materials Project or the COD lists a sample in its space group.", "The magnetic order is undecided, since the lowest states are too close to rank with confidence.", "The gap depends on the order: in r²SCAN+U and on the same k-points, another state, with opposed spins and no net moment, has a gap that is 0.14 eV wider.", "Occupations of the d shells' natural orbitals, out of 1 for each spin, with U = 2.7 eV on Mo and 2.4 eV on Ni: Ni1, majority 1.00 × 2, 0.99 × 3 and minority 1.00, 0.99 × 2, 0.14, 0.12; Ni2, majority 1.00, 0.99 × 4 and minority 0.99 × 3, 0.15, 0.14; Ni3, majority 1.00 × 2, 0.99 × 3 and minority 1.00, 0.99 × 2, 0.14, 0.13; Mo1, majority 0.41 × 2, 0.40, 0.38 × 2 and minority 0.40 × 2, 0.39, 0.38, 0.35. Other sites are left out.", "The band gap runs from the top of the valence bands at a point near k = (0.31, 0.46, 0.67) in the majority spin to the bottom of the conduction bands at the zone-boundary point k = (0, 0.5, 0.5) in the other. The least direct gap within one spin lies at the zone-boundary point k = (0.5, 0.5, 0.5). Here k is in the reciprocal axes of the conventional cell."]}, "run_times": {"relaxation_and_ground_state": ["The learned potential PET-OMat, first guess at the structure, which DFT may not use (34 atoms): 11 s on 4 vCPUs (Intel Xeon).", "r²SCAN+U single point, 2 runs (34 atoms, spin-polarised): 32 s (24 k-points) and 2.0 min (108 k-points) on 4 vCPUs (AMD EPYC 9R45).", "r²SCAN+U single point, 47 runs: from 8 s (34 atoms, 24 k-points, light settings) to 89 s (34 atoms, 108 k-points, spin-polarised) on 16 vCPUs (AMD EPYC), summing to 19 min.", "r²SCAN+U single point, 2 runs (spin-polarised): 4 s (34 atoms, 108 k-points) and 5 s (68 atoms, 54 k-points) on one H100 GPU.", "r²SCAN+U relaxation (34 atoms, 24 k-points, spin-polarised, 6 steps): 38 s on 16 vCPUs (Intel Xeon).", "r²SCAN+U single point with band energies, 2 runs (34 atoms, 108 k-points, spin-polarised): 5.5 min (bands at 96 k-points) and 7.6 min (bands at 136 k-points) on 16 vCPUs (Intel Xeon).", "r²SCAN+U single point with band energies (34 atoms, 108 k-points, bands at 45 k-points, spin-polarised): 5 s on one H100 GPU.", "Together these used 9.0 vCPU-hours and 14 s of an H100."]}}